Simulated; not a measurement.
{"formula": "Cs4(O2)F3", "space_group": "C2/c", "property": "orbital make-up of the electronic states", "method": {"name": "r²SCAN+rVV10, with Löwdin's projections of the states", "program": "our DFT code", "known_error": "In our tests on 61 crystals, our DFT code and VASP agreed within 0.05 eV on a centre and 1 point on a share nine times in ten, but another choice of orbitals often changes a share by 10 to 60% of itself, and typically moves a centre by 0.1 eV, or by 0.3 for an early metal's d and 0.7 for a metal's p."}, "notes": ["Our DFT code projects the states on free atoms' orbitals, made orthogonal by Löwdin's method, and our own script averages over energy, so counts and shares are approximate.", "A shell's centre is the mean energy of the middle 80% of its filled states, over all its element's atoms, and its marks are the means around their 10% and 90% points. Its count includes its share of the bonds, so a formally empty shell has one too.", "What a shell has below the lowest energy that is counted, as in the 2s bands of N, O and F, is left out, so its count can be short.", "Energies are from the valence-band top, and states are counted down to −12 eV, or −17 for Cs 5p. A shell may have gaps between its marks, so its centre is a mean and needn't be a level. Weight in a distant band can pull a mark far out, and the centre too.", "The shares of the highest filled and the lowest empty state are means over any states that are degenerate with them. Those within 0.3 eV can differ, since a flatter band nearby can outweigh that state.", "The rest of the states lies in shells that aren't named, such as most elements' outer s, or in no orbital, as between the atoms. Most metals' empty p shells aren't projected on, so their neighbours' counts and shares take in part of that weight.", "The empty d shell of Cs isn't projected on, so the other atoms' shares take in part of that weight.", "These states are calculated without spin–orbit coupling, which would split Cs 5p.", "The remaining notes are on the crystal's structure and ground state.", "Where the moments lie on non-metals, the gap in r²SCAN+rVV10 can be far narrower than a hybrid functional's.", "r²SCAN+rVV10 can choose the wrong magnetic order, or give one to a crystal that really has none."], "caution": "The crystal's structure or ground state is in some doubt; see the notes after the results.", "values": {"filled_shells": {"Cs 5p": {"electrons_per_atom": 5.9, "centre_eV": -7.97, "lower_mark_eV": -8.7, "upper_mark_eV": -6.9}, "O 2p": {"electrons_per_atom": 4.3, "centre_eV": -4.2, "lower_mark_eV": -7.4, "upper_mark_eV": -0.2}, "F 2p": {"electrons_per_atom": 5.8, "centre_eV": -2.85, "lower_mark_eV": -3.3, "upper_mark_eV": -2.6}}, "shares_within_0.3_eV_of_the_valence_band_top_percent": {"O 2p": 95, "F 2p": 1, "the rest": 5}, "shares_within_0.3_eV_of_the_conduction_band_bottom_percent": {"O 2p": 94, "the rest": 6}, "shares_of_the_highest_filled_state_percent": {"O 2p": 96, "the rest": 4}, "shares_of_the_lowest_empty_state_percent": {"O 2p": 93, "F 2p": 1, "the rest": 7}, "other_spins_edge_below_the_valence_band_top_eV": 0.45, "other_spins_edge_above_the_conduction_band_bottom_eV": 2.72, "top_and_bottom_have_opposite_spins": false}, "structure": {"cell": {"a": 14.077, "b": 8.763, "c": 7.72, "beta": 110.39}, "sites": [["Cs", "8f", -0.0083, 0.259, -0.0095], ["Cs", "8f", 0.2743, 0.4397, 0.6949], ["O", "8f", 0.2004, 0.2458, 0.954], ["F", "4e", 0, 1.0099, 0.25], ["F", "8f", 0.1411, 0.3691, 0.3261]], "relaxed_in": "r²SCAN+rVV10", "starting_structure": "a calculated one from the Alexandria database"}, "ground_state": {"method": "r²SCAN+rVV10", "program": "our DFT code", "energy_above_hull_meV_per_atom": 58, "magnetic_order": "ferromagnetic", "kind_of_order_is_decided_in_this_method": false}, "notes_on_the_results": {"notes": ["The highest energy at which Cs 5p holds most of the states is −7.23 eV, and the next band begins 0.50 eV above that.", "The remaining notes are on the crystal's structure and ground state.", "The magnetic order is undecided, since the lowest states are too close to rank with confidence.", "The gap depends on the order: in r²SCAN+rVV10 and on the same k-points, another state, with opposed spins and no net moment, has a gap that is 0.08 eV wider."]}, "run_times": {"this_property": ["Our DFT code, r²SCAN+rVV10 single point with density of states (18 atoms, 4×4×4 k-mesh, 8×8×8 k-mesh for the density of states, spin-polarised): 2.8 min on 16 vCPUs (Intel Xeon)."]}}